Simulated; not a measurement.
{"formula": "BaGa2As2O7", "space_group": "R32", "property": "relaxed structure and formation energy", "method": {"name": "r²SCAN", "program": "dft", "known_error": "On oxides and halides in our tests, it missed measured formation enthalpies by 0.07 eV per atom and volumes by 1% on average. Its competing phases and elements may have used any of our builds. Put on one zero, their energies agreed within 0.13 meV per atom in nine of ten, but about one magnetic run in fifty ended in another state."}, "notes": ["A learned potential took the relaxation's first steps, and DFT finished it. No distortion of lower symmetry was looked for, except any that an order of spins or orbitals brings, so the crystal may be unstable against one.", "The hull is built from a list of measured and predicted phases of these elements, in the same method. Most of those were relaxed by a learned potential and then loosely by DFT, which in a few left the potential's cell as it was.", "A label such as O1 counts that element's sites, in the structure's order.", "The formation energy is relative to bcc Ba, α-Ga, black As (not its usual form) and O₂ molecules.", "Our list of phases has no other structure of this formula, so none was compared.", "The gap in r²SCAN is typically 20 to 30% too narrow, by our tests."], "values": {"formation_energy_eV_per_atom": -2.02, "energy_above_hull_meV_per_atom": 0, "cohesive_energy_eV_per_atom": 4.8, "band_gap_eV": 4.54, "gap_is_direct": false, "least_direct_gap_eV": 4.63, "density_g_per_cm3": 4.31, "volume_Å3_per_atom": 17.29, "magnetic_order": "none", "dimensions_of_bonding": 3, "is_polar": false, "nearest_neighbours_Å": {"Ga–O": 1.76, "As–O": 1.78, "Ba–O": 2.78}, "neighbours": {"Ba": "6 O at 2.78 Å [BaO₆ trigonal prism; 6 more O at 3.55 Å]", "Ga": "4 O (1 at 1.76 and 3 at 1.86 Å) [GaO₄ tetrahedron, angles 105 to 114°]", "As": "3 O at 1.78 Å [AsO₃ trigonal pyramid]", "O1": "2 Ga at 1.76 Å (180° apart)", "O2": "1 As at 1.78 Å, 1 Ga at 1.86 Å (As–O–Ga 117°) and 1 Ba at 2.78 Å"}, "shortest_distances_of_other_pairs_Å": {"Ga–Ga": 3.52, "Ba–Ga": 3.92}, "lowest_mixture_of_other_formulas": [{"formula": "Ga2O3", "space_group": "C2/m", "share_of_atoms": 0.417, "formation_energy_eV_per_atom": -2.087, "structure_is_from": "the Materials Project"}, {"formula": "Ba2As6O11", "space_group": "P-1", "share_of_atoms": 0.372, "formation_energy_eV_per_atom": -1.792, "structure_is_from": "the Materials Project"}, {"formula": "Ba3(AsO4)2", "space_group": "R-3m", "share_of_atoms": 0.191, "formation_energy_eV_per_atom": -2.524, "structure_is_from": "the Materials Project"}, {"formula": "As", "share_of_atoms": 0.02}], "energy_above_that_mixture_meV_per_atom": 0}, "structure": {"cell": {"a": 5.357, "c": 25.048}, "sites": [["Ba", "3a", 0, 0, 0], ["Ga", "6c", 0, 0, 0.4296], ["As", "6c", 0, 0, 0.2302], ["O", "3b", 0, 0, 0.5], ["O", "18f", 0.019, 0.5953, 0.9336]], "relaxed_in": "r²SCAN", "before_relaxation": {"source": "a calculated one, made by putting other elements into a structure from the Materials Project or the Crystallography Open Database and relaxing it with the learned potential PET-OMat", "space_group": "R32", "cell": {"a": 5.423, "c": 25.602}, "sites": [["Ba", "3a", 0, 0, 0], ["Ga", "6c", 0, 0, 0.4303], ["As", "6c", 0, 0, 0.23], ["O", "3b", 0, 0, 0.5], ["O", "18f", 0.0178, 0.6, 0.933]]}}, "notes_on_the_results": {"notes": ["Through its 6 O, Ba shares corners with 6 Ga and 6 As. Through its 4 O, Ga shares corners with 3 Ba, 1 Ga (Ga–O–Ga 180°) and 3 As. Through its 3 O, As shares corners with 3 Ba and 3 Ga.", "The relaxed crystal is itself among the listed phases, one from OQMD.", "No moments survive from a start with parallel spins.", "The band gap is indirect, from Γ to a point near k = (0.3, 0.35, 1). The least direct gap lies at a point near k = (0.3, 0.3, 1.4). Here k is in the reciprocal axes of the conventional cell."]}, "run_times": {"relaxation_and_ground_state": ["r²SCAN single point, 2 runs (12 atoms): 26 s (49 k-points, spin-polarised) and 34 s (196 k-points) on 4 vCPUs (Intel Xeon).", "r²SCAN relaxation (12 atoms, 49 k-points, 6 steps): 14 s on 4 vCPUs (AMD EPYC).", "r²SCAN single point with band energies, 4 runs (12 atoms, 49 k-points): from 24 s (bands at 15 k-points) to 35 s (bands at 36 k-points) on 4 vCPUs (Intel Xeon), summing to 1.9 min.", "Together these used 13 vCPU-minutes."]}}